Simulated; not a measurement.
{"material": "amorphous SiO₂/largely crystalline HfO₂ with an oxide layer of 75% Lu and 25% Sr", "family": "dipole layers between amorphous silica and largely crystalline hafnia", "design": {"dopant": "Lu", "codopant": "Sr", "share": 25}, "added_cations_1e14_per_cm2": {"Lu": 5.44, "Sr": 1.81}, "method": "Learned potentials made this structure. NEP89 quenched the two films, and PET-MAD relaxed them, and then, with every mass set to 25 u, melted the middle of the stack at 5000 K, held it at 3200 K for 4.5 ps, cooled it to 1400 K in 9 ps and then to 100 K, and relaxed it. r²SCAN at 500 eV (PAW, Γ point, dipole correction) then relaxed it for up to 12 steps, towards 0.12 eV/Å. Atoms tagged 0 stayed where the potentials put them, and those tagged 2 moved as one body. The undoped stacks' and crystalline oxides' values were calculated beforehand in the DFT code, with the same PAW files. A threshold shift is the vacuum step of a blank, which is the same stack with a layer of HfO₂, less this stack's.", "check_against_measurements": "This method missed its check: for six elements, differences between mean shifts were 0.32 V off, where 0.25 was allowed and predicting no change gives 0.44. That supports a large change's direction, and not its size. The other quantities are unchecked. No measured shift was compared for Lu. Measured with Sr alone, in other stacks: the most negative of five caps of unknown dose (Kirsch et al., Applied Physics Letters, 2008), whose shifts were 0.25 to 0.6 V in size (Sivasubramani et al., VLSI Symposium 2007).", "limits": "There is no silicon channel, gate metal or fixed charge, and the layer was put at the interface by hand. The potentials have no explicit long-range electrostatics. PET-MAD's energies favour large dipoles more than r²SCAN's do, so it probably exaggerates differences between layers. The slab's free faces can set its gap. The melt's height is fixed by an assumed volume for each oxide, which the added thickness mostly repeats.", "note": "This is one small glass. Its step scatters from glass to glass by 0.6 to 1.2 V, depending on the layer, so only the mean of many is a prediction. A state's shares are as the DFT code divides it among the atoms, and another division would give other shares.", "zero_of_the_shifts": "The blank only adds HfO₂ to HfO₂, which should shift nothing, yet its vacuum step lies 0.26 ± 0.05 V from that of the stack with no layer, for an unknown cause. So the zero of these shifts is unsure by about that much, and those from the blank were mostly more negative than the measured ones.", "threshold_shift_of_all_cells_V": {"mean": -0.418, "standard_error": 0.079, "cells": 126, "mean_from_the_stack_with_no_layer": -0.154}, "r2SCAN": {"vacuum_step_hafnia_less_silica_eV": 0.157, "slab_gap_eV": 3.87, "highest_filled_state_shares": {"O": 0.93, "Si": 0.0, "Hf": 0.04, "Lu": 0.02, "Sr": 0.0}, "lowest_empty_state_shares": {"O": 0.7, "Si": 0.16, "Hf": 0.01, "Lu": 0.05, "Sr": 0.07}, "threshold_shift_V": -1.447, "largest_force_left_eV_per_angstrom": 0.076, "dopants": {"Lu": {"effective_coordination_number": 5.36, "oxygen_bond_angstrom": 2.194, "share_of_its_oxygens_on_Si": 0.56, "share_of_its_oxygens_on_Hf": 0.52}, "Sr": {"effective_coordination_number": 4.74, "oxygen_bond_angstrom": 2.532, "share_of_its_oxygens_on_Si": 0.73, "share_of_its_oxygens_on_Hf": 0.36}}, "Si_O_Si_bridges": 39, "oxygens_on_one_Si": 18, "O_O_bonds": 0}, "structure_from_the_learned_potentials": {"cell_angstrom": [10.5, 10.5, 29.0], "elements": "O Si O Si O O O Si Si Si Si O O O O O O O Si O O O O O O O O Si Si O O O Si Si Si Si O O O O O Si O Si Si O O Si O O O Si Si Si O O Si O O O O O O O O O O Si Si O O Si O O O Hf Hf O O O O Hf Hf O O Hf O O O Hf Hf O Hf O O O O O O Hf Hf Hf O Hf Hf O O O O O O O O O Hf Hf Hf O O O O Hf Hf O O O Hf O O Hf O Hf Hf O Hf O O O O Hf O O O O O Lu O O O O Sr Lu O Lu Sr Lu Lu O O O O O Lu", "tags": "0001110010001000011100110010001011000011000011100001111111001111101111101221112211222212211111211122221112111111111222212222221111212121221222221111111111111111111", "positions_angstrom": [[5.39, 8.342, 5.77], [2.246, 3.444, 5.853], [2.34, 6.485, 7.838], [3.578, 8.973, 10.898], [8.994, 5.138, 10.656], [6.605, 9.011, 12.517], [1.194, 2.421, 5.136], [0.856, 8.887, 6.352], [8.331, 4.846, 12.125], [4.861, 2.137, 6.468], [2.404, 6.354, 6.208], [0.125, 1.775, 7.461], [9.733, 9.074, 10.197], [1.341, 10.381, 5.914], [5.27, 7.155, 8.085], [6.27, 3.005, 6.48], [5.158, 4.375, 8.328], [3.614, 3.622, 10.31], [1.897, 1.043, 11.094], [2.381, 1.539, 16.493], [3.773, 2.955, 5.561], [7.704, 4.504, 8.364], [8.941, 10.171, 12.509], [4.894, 5.688, 11.484], [3.962, 6.274, 5.84], [1.108, 8.76, 7.949], [2.395, 8.012, 10.149], [6.443, 4.4, 7.333], [5.823, 9.786, 6.383], [7.312, 9.922, 5.794], [7.598, 0.025, 10.346], [1.628, 7.661, 5.613], [0.893, 2.243, 16.401], [6.202, 2.534, 11.746], [0.986, 2.712, 8.441], [5.941, 8.342, 8.941], [6.418, 5.698, 6.341], [5.719, 9.681, 8.012], [3.244, 0.072, 10.806], [0.025, 8.016, 12.544], [4.353, 1.982, 8.019], [0.433, 1.247, 5.957], [5.031, 0.62, 5.91], [8.786, 10.09, 6.347], [10.156, 9.384, 11.76], [5.034, 8.616, 10.252], [3.579, 8.277, 12.353], [1.553, 7.498, 8.851], [9.752, 8.802, 6.084], [9.444, 0.815, 5.495], [1.853, 4.984, 5.518], [4.062, 4.359, 11.767], [10.494, 5.239, 10.079], [3.261, 8.52, 17.14], [0.892, 10.37, 11.599], [2.211, 9.286, 18.257], [7.387, 10.274, 12.01], [5.906, 2.431, 10.115], [0.121, 3.906, 9.088], [8.699, 10.322, 7.962], [7.524, 8.172, 9.175], [7.575, 6.139, 12.721], [4.942, 3.158, 12.484], [0.261, 6.631, 9.303], [1.457, 1.7, 9.629], [2.088, 3.343, 7.452], [1.853, 2.169, 12.21], [8.432, 9.505, 9.371], [4.676, 3.104, 9.193], [7.526, 3.466, 11.791], [6.612, 1.138, 12.427], [5.295, 6.881, 6.483], [9.946, 6.507, 16.008], [7.848, 0.54, 23.86], [7.52, 9.29, 22.047], [5.234, 6.1, 19.595], [8.685, 0.459, 17.126], [0.917, 7.446, 20.211], [10.289, 0.545, 23.809], [4.991, 9.296, 21.85], [0.817, 2.5, 18.072], [4.871, 5.568, 16.165], [1.158, 4.04, 22.336], [2.597, 4.038, 23.862], [5.038, 7.544, 23.809], [8.994, 5.79, 23.436], [9.127, 0.169, 19.384], [7.848, 4.04, 23.864], [2.271, 2.29, 22.048], [10.016, 2.314, 19.684], [8.783, 7.551, 17.236], [4.441, 0.5, 18.536], [7.447, 4.009, 18.498], [6.009, 2.664, 17.981], [2.598, 0.539, 23.862], [7.085, 0.341, 16.002], [6.515, 0.522, 20.244], [1.105, 0.566, 20.006], [7.52, 2.291, 22.048], [3.742, 5.789, 23.437], [3.743, 9.288, 23.435], [6.408, 4.041, 22.337], [3.065, 4.845, 16.711], [10.067, 5.797, 19.721], [0.294, 9.169, 19.39], [2.27, 9.29, 22.047], [3.27, 2.529, 19.409], [6.349, 7.671, 20.227], [1.056, 6.017, 14.095], [0.726, 5.606, 18.094], [0.818, 4.03, 20.236], [6.12, 4.154, 20.118], [10.177, 1.243, 16.035], [5.188, 7.088, 14.869], [5.193, 1.992, 19.627], [1.157, 0.54, 22.336], [8.994, 2.29, 23.437], [10.289, 4.045, 23.806], [10.243, 2.297, 21.852], [8.547, 5.766, 18.249], [7.849, 7.54, 23.861], [1.158, 7.54, 22.334], [8.993, 9.29, 23.436], [2.598, 7.538, 23.86], [10.242, 9.299, 21.85], [10.241, 5.799, 21.85], [7.512, 9.295, 19.792], [9.987, 9.206, 17.423], [9.08, 7.906, 19.508], [1.339, 5.816, 16.116], [2.27, 5.788, 22.047], [2.552, 0.869, 18.421], [6.407, 7.54, 22.336], [3.402, 5.836, 19.552], [6.407, 0.539, 22.335], [9.482, 4.604, 13.223], [7.52, 5.789, 22.05], [10.289, 7.545, 23.806], [7.303, 9.044, 17.846], [3.743, 2.289, 23.438], [4.993, 2.296, 21.853], [5.038, 4.044, 23.808], [5.039, 0.541, 23.808], [4.991, 5.798, 21.852], [1.025, 5.177, 11.289], [1.966, 6.79, 12.396], [4.568, 7.638, 17.678], [6.031, 5.446, 17.832], [5.545, 4.052, 15.328], [2.945, 4.795, 12.846], [5.022, 1.798, 15.919], [5.632, 7.177, 12.811], [2.298, 7.514, 16.302], [9.318, 6.802, 14.038], [8.349, 2.618, 9.304], [5.974, 8.868, 16.108], [1.048, 3.845, 13.264], [8.861, 3.969, 19.988], [3.984, 9.644, 16.207], [8.629, 2.311, 18.078], [7.845, 7.786, 15.485], [0.913, 3.591, 15.49], [2.35, 4.32, 18.744]]}, "structure_after_r2SCAN": {"cell_angstrom": [10.5, 10.5, 29.0], "elements": "O Si O Si O O O Si Si Si Si O O O O O O O Si O O O O O O O O Si Si O O O Si Si Si Si O O O O O Si O Si Si O O Si O O O Si Si Si O O Si O O O O O O O O O O Si Si O O Si O O O Hf Hf O O O O Hf Hf O O Hf O O O Hf Hf O Hf O O O O O O Hf Hf Hf O Hf Hf O O O O O O O O O Hf Hf Hf O O O O Hf Hf O O O Hf O O Hf O Hf Hf O Hf O O O O Hf O O O O O Lu O O O O Sr Lu O Lu Sr Lu Lu O O O O O Lu", "tags": "0001110010001000011100110010001011000011000011100001111111001111101111101221112211222212211111211122221112111111111222212222221111212121221222221111111111111111111", "positions_angstrom": [[5.39, 8.342, 5.77], [2.246, 3.444, 5.853], [2.34, 6.485, 7.838], [3.608, 8.986, 10.883], [9.019, 5.108, 10.642], [6.746, 9.002, 12.471], [1.194, 2.421, 5.136], [0.856, 8.887, 6.352], [8.388, 4.798, 12.122], [4.861, 2.137, 6.468], [2.404, 6.354, 6.208], [0.125, 1.775, 7.461], [9.751, 9.103, 10.188], [1.341, 10.381, 5.914], [5.27, 7.155, 8.085], [6.27, 3.005, 6.48], [5.158, 4.375, 8.328], [3.63, 3.619, 10.289], [1.959, 1.037, 11.061], [2.779, 1.566, 16.317], [3.773, 2.955, 5.561], [7.704, 4.504, 8.364], [9.028, 10.279, 12.469], [5.06, 5.64, 11.357], [3.962, 6.274, 5.84], [1.108, 8.76, 7.949], [2.424, 8.024, 10.123], [6.443, 4.4, 7.333], [5.823, 9.786, 6.383], [7.312, 9.922, 5.794], [7.627, 0.067, 10.333], [1.628, 7.661, 5.613], [1.272, 2.222, 16.259], [6.233, 2.524, 11.734], [0.986, 2.712, 8.441], [5.941, 8.342, 8.941], [6.418, 5.698, 6.341], [5.719, 9.681, 8.012], [3.306, 0.083, 10.757], [0.057, 8.034, 12.503], [4.353, 1.982, 8.019], [0.433, 1.247, 5.957], [5.031, 0.62, 5.91], [8.786, 10.09, 6.347], [10.205, 9.415, 11.744], [5.064, 8.611, 10.257], [3.637, 8.284, 12.327], [1.553, 7.498, 8.851], [9.752, 8.802, 6.084], [9.444, 0.815, 5.495], [1.853, 4.984, 5.518], [4.154, 4.381, 11.704], [10.51, 5.244, 10.068], [3.594, 8.543, 16.915], [0.974, 10.352, 11.564], [2.581, 9.301, 18.052], [7.464, 10.31, 12.001], [5.924, 2.417, 10.101], [0.121, 3.906, 9.088], [8.699, 10.322, 7.962], [7.525, 8.191, 9.175], [7.668, 6.108, 12.705], [4.973, 3.156, 12.456], [0.253, 6.642, 9.288], [1.475, 1.695, 9.609], [2.088, 3.343, 7.452], [1.949, 2.164, 12.17], [8.44, 9.518, 9.376], [4.695, 3.096, 9.189], [7.576, 3.426, 11.761], [6.628, 1.133, 12.437], [5.295, 6.881, 6.483], [10.238, 6.518, 15.948], [8.292, 0.542, 23.697], [7.963, 9.292, 21.883], [5.663, 6.07, 19.485], [9.058, 0.456, 16.975], [1.332, 7.452, 20.037], [10.732, 0.546, 23.646], [5.435, 9.298, 21.687], [1.209, 2.489, 17.915], [5.23, 5.588, 16.046], [1.601, 4.041, 22.172], [3.041, 4.04, 23.698], [5.482, 7.546, 23.645], [9.437, 5.792, 23.272], [9.553, 0.18, 19.242], [8.291, 4.041, 23.701], [2.714, 2.291, 21.884], [10.423, 2.296, 19.534], [9.103, 7.57, 17.17], [4.846, 0.474, 18.396], [7.863, 4.003, 18.343], [6.412, 2.663, 17.812], [3.042, 0.54, 23.698], [7.464, 0.358, 15.834], [6.943, 0.543, 20.08], [1.544, 0.568, 19.847], [7.964, 2.293, 21.885], [4.186, 5.791, 23.273], [4.187, 9.29, 23.272], [6.851, 4.043, 22.173], [3.41, 4.859, 16.515], [10.476, 5.786, 19.588], [0.71, 9.177, 19.235], [2.714, 9.292, 21.884], [3.691, 2.536, 19.219], [6.786, 7.665, 20.058], [1.148, 5.998, 13.993], [1.111, 5.59, 17.944], [1.243, 4.036, 20.071], [6.553, 4.133, 19.964], [10.574, 1.206, 15.882], [5.456, 7.106, 14.741], [5.605, 1.99, 19.458], [1.6, 0.542, 22.173], [9.437, 2.292, 23.274], [10.732, 4.047, 23.642], [10.686, 2.299, 21.688], [8.923, 5.777, 18.167], [8.292, 7.541, 23.698], [1.601, 7.542, 22.17], [9.437, 9.291, 23.273], [3.041, 7.54, 23.696], [10.685, 9.301, 21.686], [10.685, 5.8, 21.687], [7.923, 9.316, 19.667], [10.35, 9.194, 17.274], [9.487, 7.922, 19.363], [1.647, 5.834, 15.996], [2.714, 5.79, 21.884], [2.967, 0.867, 18.251], [6.851, 7.542, 22.172], [3.837, 5.812, 19.376], [6.85, 0.541, 22.172], [9.559, 4.512, 13.183], [7.964, 5.791, 21.886], [10.732, 7.547, 23.643], [7.67, 9.113, 17.72], [4.186, 2.291, 23.274], [5.436, 2.297, 21.69], [5.481, 4.046, 23.645], [5.482, 0.543, 23.644], [5.435, 5.8, 21.688], [1.072, 5.189, 11.243], [2.017, 6.825, 12.336], [4.906, 7.679, 17.458], [6.423, 5.453, 17.69], [5.935, 4.107, 15.162], [3.051, 4.87, 12.758], [5.405, 1.839, 15.73], [5.745, 7.174, 12.698], [2.604, 7.536, 16.098], [9.454, 6.737, 14.016], [8.365, 2.616, 9.307], [6.314, 8.898, 15.99], [1.157, 3.854, 13.206], [9.276, 3.945, 19.832], [4.302, 9.677, 15.985], [9.031, 2.301, 17.914], [8.109, 7.752, 15.415], [1.209, 3.595, 15.383], [2.764, 4.316, 18.564]]}, "run_times": ["melt and quench of 2 cells with the learned potential PET-MAD, 64 runs (163 atoms): 2,035 to 5,457 s each on 4 vCPUs (AMD EPYC, Intel Xeon).", "r²SCAN relaxation, 127 runs (163 atoms): 138 to 1,285 s each on 16 vCPUs (AMD EPYC, Intel Xeon).", "HSE06 single point, 4 runs (163 atoms): 678 to 1,212 s each on 16 vCPUs (Intel Xeon)."]}